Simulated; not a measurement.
{"film": "amorphous In–Zn oxide (In:Zn = 2:1)", "defect": "one H in an oxygen vacancy", "method": "Plane-wave PAW DFT in VASP 6.6.1, with the potentials In_d, Ga_d_GW, Zn, O and H, at 450 eV, in a periodic amorphous cell of about 72 metal atoms, made self-consistent at the one k-point (¼, ¼, ¼). Each run begins with a rough one in PBEsol, which in a charged cell gives a BRMIX warning, as it starts from neutral atoms. Every run is a single point at a structure that r²SCAN relaxed in our DFT code, in a cell that a learned potential had quenched. A defect's structure is a minimum from a search about one site. It needn't be the lowest there, nor its charge the stable one. The cell has one defect for about 100 O, and a uniform background cancels any charge. Its O are matched to the perfect film's by the least movement, which also names any vacant site, and a distance from the defect is from the nearest of that site and its H. r²SCAN and LAK are meta-GGAs, and HSE06 is a screened hybrid. A hyperfine coupling, as ESR or ENDOR sees it, is between the cell's one unpaired electron and a nucleus, with the atoms at rest, scalar relativity and no spin–orbit coupling. It has an isotropic (Fermi contact) part and a dipolar one, and its principal values include both. The core's polarisation is included for O, and left out for the metals. The nuclear g-factors are 5.586 for ¹H, −0.758 for ¹⁷O, 1.231 for ¹¹⁵In, 1.344 for ⁶⁹Ga and 0.350 for ⁶⁷Zn, from PySCF's table. An atom's spin is that within its own sphere, so the atoms' spins add up to less than one, and H's small sphere holds only about 37% of a neutral H atom's. The spread is the share of the atoms over which the spin lies, by the participation ratio of their spins' sizes. The pattern's standard deviation is that in field of all the ESR lines together, resolved splittings included, from the couplings of all the cell's In, Ga and H, taken as those isotopes, over all directions, at a g of 2 and in a much greater field. It isn't one line's width, and where one nucleus gives most of it, ESR may see separate lines. In, Ga and Zn count as bonded to O within 2.65, 2.35 and 2.5 Å, and to H within 2.45, 2.2 and 2.25, and H to O within 1.3.", "film's_making": "The film is modelled by 8 cubic, periodic and stoichiometric cells of 168 atoms, with no surface and no hydrogen of their own. A learned potential cooled each from a melt, at 30 K/ps from 1,900 to 700 K, at no pressure. Most compositions were cooled more slowly, but those like this one then tend to crystallise. r²SCAN relaxed the cells to zero pressure, though a cube keeps a shear stress of about 1 GPa, and aged them: it put a vacancy (neutral, and +2) or a proton at each O, or a hydride beside each metal atom, relaxed, undid that and relaxed again, and kept any form that was over 0.04 eV lower with no O–O or metal–metal bond. A wider search can still find lower ones. A sputtered or ALD film isn't made so, and its structure may differ.", "known_errors": "Such a form is almost never the stable one, and many sites have none. Of about 2,100, 99% lay over the mean of the two neighbouring charges in HSE06, and a neutral H atom by 1.7 to 3.2 eV. In eight small radicals in r²SCAN, each element's largest principal values were on average within 3% of those of PySCF with all electrons. In another, whose spin lies in a p orbital of O, r²SCAN's isotropic part there was 50% too large, and HSE06's 4%. At a Zn with spin in its d shell, the core's term that is left out can exceed the isotropic coupling. In six defects' cells in r²SCAN, four k-points moved the largest isotropic coupling by at most 3%, though in three the gap closed, so a larger cell, which wasn't tried, might not hold the electron so. LAK's and HSE06's values are at r²SCAN's structure, and would differ at their own. No second code has repeated a film.", "lab_check": "Against the largest principal values at ten nuclei, of interstitial Zn in ZnSe, H in CaF₂, muonium in MgO and the radicals ZnH, GaO and InO, HSE06's median miss was 5%, with eight within 30%, which passes our bars of 15% and three quarters. r²SCAN's was 5%, and LAK's 6%. But the only Ga and In among them, in GaO and InO, were 46 and 68% too small in HSE06, 30 and 44% in r²SCAN, and 10 and 12% in LAK. We found no measured coupling of a vacancy, or in a film.", "series": "Hyperfine couplings: single H atoms in oxygen vacancies in amorphous In–Zn oxide (In:Zn = 2:1)", "cell": {"name": "cell 6, site 154", "atoms_with_no_defect": "In48 Zn24 O96", "side_Å": 13.01, "film's_density_g/cm³": 6.48}, "charge": "0", "hydrogen_is": "H on metal", "metals_about_the_vacant_site_in_the_perfect_film": "In3", "atoms_within_4_Å_of_the_defect_or_described_below,_by_their_numbers_in_this_cell,_xyz_in_Å": "the vacant site: 0.18 -0.07 0.39; H 167: 0.00 0.00 0.00; In 2: 0.61 -0.82 -1.51; In 32: -1.10 1.68 -0.12; O 90: -2.41 0.42 1.23; O 159: -0.27 2.25 1.84; In 6: 1.71 -0.30 2.73; O 164: 2.38 0.83 -1.25; O 81: -1.08 -2.09 -1.59; O 92: -0.58 -2.48 1.84; In 17: 2.60 1.60 0.60; O 151: -1.91 1.00 -2.05; O 122: 0.53 0.38 -3.12; O 146: 0.14 3.00 -1.16; In 24: -2.90 -0.82 -1.53; In 33: -2.43 -1.63 2.05; O 108: 2.23 -2.10 -1.62; In 46: -0.62 -3.53 0.00; O 73: 0.35 -0.99 4.01; In 28: -1.96 1.53 3.10; O 162: -3.25 -2.01 0.11; In 30: 1.59 2.38 -2.62; O 74: 3.26 -1.58 2.23; Zn 61: 3.57 -0.68 -1.59; In 42: 1.29 3.40 2.83; O 75: 2.27 1.60 3.43", "about_this_form": ["This form is a minimum in r²SCAN, but not in HSE06. Relaxing it in HSE06 in our DFT code led to another structure, with a move of 1.2 Å and a formation energy about 1.6 eV lower, whose highest electron lies in the conduction band. All values here, HSE06's included, are at r²SCAN's structure.", "This form is a separate and much higher structure, and not the next lower charge's form with one electron fewer."], "electrons": "one more than O²⁻, OH⁻, H⁻ and H₂ need", "spin's_spread": {"r²SCAN": 0.055, "LAK": 0.053, "HSE06": 0.048}, "atom_with_the_most_spin_in_its_sphere": {"r²SCAN": "In 17", "LAK": "In 17", "HSE06": "In 17"}, "nuclei,_which_are_any_H_and_the_atoms_with_the_most_spin_or_contact_density": [{"nucleus": "¹H of atom 167", "neighbours_(and_how_many_O_each_metal_has)": "In at 1.82 Å (4 O), In at 2.01 Å (5 O); nearest O at 2.74 and 2.82 Å", "spin_in_s,_p_and_d": {"r²SCAN": "0.008 0.000 0.000", "LAK": "0.008 0.000 0.000", "HSE06": "0.007 0.000 0.000"}, "isotropic_coupling_MHz": {"r²SCAN": 30.3, "LAK": 31.3, "HSE06": 25.9}, "principal_values_MHz": {"r²SCAN": [27.5, 28.0, 35.3], "LAK": [28.5, 29.0, 36.4], "HSE06": [22.8, 23.3, 31.6]}}, {"nucleus": "¹¹⁵In of atom 17", "neighbours": "O at 2.01, 2.06 and 2.08 Å; nearest metal In at 2.99 Å", "from_the_defect_Å": 2.94, "in_the_perfect_film": "O at 2.09, 2.14, 2.16, 2.21, 2.22 and 2.30 Å; nearest metal Zn at 2.98 Å", "moved_from_there_Å": 1.67, "spin_in_s,_p_and_d": {"r²SCAN": "0.059 0.069 0.010", "LAK": "0.061 0.079 0.008", "HSE06": "0.070 0.072 0.011"}, "isotropic_coupling_MHz": {"r²SCAN": 1831, "LAK": 1859, "HSE06": 1932}, "principal_values_MHz": {"r²SCAN": [1753, 1757, 1983], "LAK": [1774, 1777, 2025], "HSE06": [1848, 1851, 2097]}}, {"nucleus": "¹¹⁵In of atom 6", "neighbours": "O at 1.99, 2.07 and 2.10 Å; nearest metal In at 2.99 Å", "from_the_defect_Å": 2.8, "in_the_perfect_film": "O at 2.07, 2.07, 2.10 and 2.14 Å; nearest metal Zn at 3.32 Å", "moved_from_there_Å": 0.72, "spin_in_s,_p_and_d": {"r²SCAN": "0.054 0.054 0.010", "LAK": "0.057 0.062 0.007", "HSE06": "0.062 0.054 0.011"}, "isotropic_coupling_MHz": {"r²SCAN": 1668, "LAK": 1685, "HSE06": 1741}, "principal_values_MHz": {"r²SCAN": [1600, 1604, 1799], "LAK": [1610, 1614, 1831], "HSE06": [1667, 1673, 1884]}}, {"nucleus": "¹⁷O of atom 75", "neighbours_(and_how_many_O_each_metal_has)": "Zn at 2.07 Å (4 O), In at 2.10 Å (3 O), In at 2.13 Å (5 O), In at 2.27 Å (6 O)", "from_the_defect_Å": 4.04, "in_the_perfect_film": "Zn at 2.02 Å (4 O), In at 2.10 Å (5 O), In at 2.14 Å (4 O), In at 2.19 Å (6 O)", "moved_from_there_Å": 0.25, "spin_in_s,_p_and_d": {"r²SCAN": "0.007 0.094 0.000", "LAK": "0.007 0.094 0.000", "HSE06": "0.008 0.095 0.000"}, "isotropic_coupling_MHz": {"r²SCAN": -61, "LAK": -65, "HSE06": -65}, "principal_values_MHz": {"r²SCAN": [-42, -42, -97], "LAK": [-47, -47, -99], "HSE06": [-45, -46, -103]}}, {"nucleus": "¹⁷O of atom 74", "neighbours_(and_how_many_O_each_metal_has)": "In at 2.07 Å (3 O), Zn at 2.20 Å (4 O), In at 2.21 Å (6 O), In at 2.21 Å (6 O)", "from_the_defect_Å": 3.89, "in_the_perfect_film": "In at 2.07 Å (4 O), In at 2.10 Å (6 O), In at 2.21 Å (6 O)", "moved_from_there_Å": 0.68, "spin_in_s,_p_and_d": {"r²SCAN": "0.005 0.079 0.000", "LAK": "0.005 0.082 0.000", "HSE06": "0.006 0.077 0.000"}, "isotropic_coupling_MHz": {"r²SCAN": -44.4, "LAK": -47.8, "HSE06": -44.8}, "principal_values_MHz": {"r²SCAN": [-29.1, -29.5, -74.7], "LAK": [-33.0, -33.5, -76.7], "HSE06": [-29.4, -29.8, -75.1]}}, {"nucleus": "¹¹⁵In of atom 2", "neighbours": "O at 2.01, 2.07, 2.11 and 2.44 Å; H at 1.82 Å; nearest metal Zn at 2.97 Å", "from_the_defect_Å": 1.82, "in_the_perfect_film": "O at 2.03, 2.04, 2.08, 2.11 and 2.64 Å; nearest metal Zn at 2.92 Å", "moved_from_there_Å": 0.14, "spin_in_s,_p_and_d": {"r²SCAN": "0.002 0.003 0.001", "LAK": "0.002 0.003 0.001", "HSE06": "0.002 0.003 0.001"}, "isotropic_coupling_MHz": {"r²SCAN": 64.8, "LAK": 66.4, "HSE06": 61.7}, "principal_values_MHz": {"r²SCAN": [60.3, 60.8, 73.3], "LAK": [61.6, 62.3, 75.2], "HSE06": [57.2, 57.8, 70.1]}}, {"nucleus": "¹¹⁵In of atom 42", "neighbours": "O at 2.00, 2.13, 2.15, 2.17 and 2.17 Å; nearest metal Zn at 2.98 Å", "from_the_defect_Å": 4.38, "in_the_perfect_film": "O at 2.02, 2.10, 2.12, 2.12 and 2.19 Å; nearest metal Zn at 2.96 Å", "moved_from_there_Å": 0.16, "spin_in_s,_p_and_d": {"r²SCAN": "-0.001 -0.001 0.000", "LAK": "-0.002 -0.002 0.000", "HSE06": "-0.001 -0.001 0.000"}, "isotropic_coupling_MHz": {"r²SCAN": -34.8, "LAK": -39.0, "HSE06": -33.8}, "principal_values_MHz": {"r²SCAN": [-33.5, -34.8, -36.2], "LAK": [-37.6, -38.8, -40.5], "HSE06": [-32.5, -33.7, -35.0]}}], "ESR_pattern's_standard_deviation_mT": {"whole": {"r²SCAN": 254.7, "LAK": 258.1, "HSE06": 267.5}, "without_the_nucleus_that_adds_most": {"r²SCAN": 171.6, "LAK": 173.4, "HSE06": 179.2}}, "run_times": ["r²SCAN single point with spin, and hyperfine couplings, in VASP (168 atoms): 1,483 s on 16 vCPUs (Intel Xeon).", "LAK single point with spin, and hyperfine couplings, in VASP (168 atoms): 2,854 s on 16 vCPUs (AMD EPYC).", "HSE06 single point with spin, and hyperfine couplings, in VASP (168 atoms): 3,462 s on 32 vCPUs (AMD EPYC)."]}